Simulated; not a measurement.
{"formula": "Ca5Ga2As6", "space_group": "Pbam", "property": "point defect", "of": {"defect": "O on As's site", "site": ["As", "4h", 0.019, 0.407, 0.5]}, "method": {"name": "HSE06 supercell at one k-point, with the atoms held where r²SCAN left them after a search in PBEsol, and corrected for its size", "program": "VASP 6.6.1, with our DFT code for the band gap and the permittivities, and pydefect 0.10.1 for the correction"}, "notes": ["Charges from +1 to −1 were calculated, in a supercell of 78 atoms whose images lie 11.4 Å apart. There, at one mean-value k-point, away from Γ, VASP relaxed twelve defect structures with PBEsol, and then, with r²SCAN, the best at each charge that the defect held. A relaxation stops, often at its first step in the second functional, once it is predicted to gain under 4 meV more in the first or 8 meV in the second, and that gain is counted. One that runs out of steps may have up to 50 meV left. The size correction (after Kumagai and Oba) uses a static permittivity of 15.6 to 19.2 by axis, from our DFT code's perturbation theory with r²SCAN. That functional gives this crystal a direct gap of only 0.39 eV, so the permittivity is a rough one, from a coarse k-mesh that avoids the points of high symmetry. Of three sites it is on the one that is lowest at a charge of +1, by 0.26 and 0.75 eV in PBEsol. Its other charges were started only there, and on another site its levels may differ.", "Only the nearest neighbours are listed, so longer bonds may be left out."], "caution": "Some of these results are doubtful; see the notes after them.", "structure": {"cell": {"a": 11.38, "b": 13.171, "c": 4.144}, "sites": [["Ca", "2a", 0, 0, 0], ["Ca", "4g", 0.0888, 0.2518, 0], ["Ca", "4g", 0.175, 0.5145, 0], ["Ga", "4h", 0.1723, 0.7121, 0.5], ["As", "4g", 0.1613, 0.8185, 0], ["As", "4h", 0.019, 0.407, 0.5], ["As", "4h", 0.1561, 0.0976, 0.5]], "relaxed_in": "r²SCAN", "starting_structure": "a measured one from the Crystallography Open Database"}, "values": {"host_band_gap_eV": 0.7, "stable_charges": [0, -1], "further_charges_may_be_stable": true, "transition_levels": [{"charges": "0/-1", "above_valence_band_eV": null, "below_conduction_band_eV": null}]}, "ground_state": {"method": "r²SCAN", "program": "our DFT code", "energy_above_hull_meV_per_atom": 0, "magnetic_order": "none"}, "notes_on_the_results": {"notes": ["VASP then ran HSE06 on two of the defect's structures and on the perfect cell, with the atoms held. Those are the states that were stable in r²SCAN or might become so, and the hybrid hasn't tested any other charge. The valence-band top is the perfect cell's highest level, moved by r²SCAN's step from its k-point to the true top, and the gap of 0.7 eV is HSE06's by our DFT code.", "As the Fermi level rises through the gap, the defect's charge goes from 0 to −1. (0/−1) isn't settled: at a charge of 0, the search for a trapped hole found only one that is spread over many atoms, whose depth this method can't give. It isn't known whether the defect can turn positive.", "Counting from the valence-band top, the study from r²SCAN's energies, in the same gap, has (0/−1) not settled.", "At a charge of −1, it has 1 Ga at 1.91 Å and 2 Ca at 2.23 Å, where As had 1 As at 2.49 Å, 1 Ga at 2.68 Å and 2 Ca at 3.02 Å (of which 1 As is now 3.47 Å away), and lies 1.1 Å off the site.", "In HSE06 some of the charge is in a band at a charge of 0, so that state is left out.", "These further numbers aren't settled. A state at a charge of 0 isn't counted, since some of the charge is in a band. If it is counted, then by HSE06's own states, at 0 and −1, (0/−1) lies 0.05 eV inside the valence band. The energy of so spread a hole depends on the cell. At its one k-point, the perfect crystal's highest filled level lies 0.25 eV below the valence-band top, and the hole gains up to 0.07 eV by exchange with itself.", "The study in r²SCAN has this doubt. By a count of its electrons it could be a donor, but no run at a positive charge gave a state that is counted. r²SCAN's valence band lies above HSE06's, and may cover a donor level. So any level near that band may be wrong, and a positive charge may be stable.", "The remaining notes are on the crystal's structure and ground state.", "In r²SCAN, a gap as narrow as this crystal's is often half the real one, or less."], "on_the_method": {"known_error": "Twenty donors' levels were 0.13 eV from measured ones on average, but the eight deeper than 0.1 eV were 0.3 off and the worst 1.2."}}, "run_times": {"this_property": ["Our DFT code, r²SCAN single point (26 atoms, 20 k-points): 24 s on 4 vCPUs (AMD EPYC).", "Our DFT code, HSE06 single point with band energies (26 atoms, 24 k-points, bands at 2 k-points): 5.7 min on 32 vCPUs (AMD EPYC).", "Our DFT code, r²SCAN single point with band energies (26 atoms, 32 k-points, bands at 4 k-points): 29 s on 4 vCPUs (AMD EPYC).", "Our DFT code, r²SCAN DFPT permittivity and Born charges with their ground state (26 atoms, 12 k-points): 6.8 min on 16 vCPUs (AMD EPYC).", "Our DFT code, r²SCAN DFPT Γ-point phonons with their ground state (26 atoms, 12 k-points): 34 min on 16 vCPUs (AMD EPYC).", "pydefect, finite-size charge corrections, 13 runs: 2 to 3 s each on 4 vCPUs (AMD EPYC), summing to 31 s.", "Its runs, timed or not, include those on the perfect crystal, and the semilocal search for the defect's structures."]}}